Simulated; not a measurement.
{"title": "First ligand exchange, on amorphous SiO₂ with 4.1 OH per nm²: Zr(NMe₂)₄ binds at O–H and loses NMe₂ as HNMe₂", "sort": "first ligand exchange", "process": "Steps of this sort occur in a precursor's half-cycle of atomic layer deposition. These molecules and this surface are one of many combinations that were calculated for comparison, and need not be a working process.", "equation": "O–H* + Zr(NMe₂)₄ → O–Zr(NMe₂)₃* + HNMe₂", "notation": "A star marks what is bound to the surface. NMe₂ is dimethylamido.", "surface": "amorphous SiO₂ with 4.1 OH per nm²", "molecules": ["Zr(NMe₂)₄, tetrakis(dimethylamido)zirconium (TDMAZ)", "HNMe₂, dimethylamine"], "series": [{"series": "on several surfaces: Zr(NMe₂)₄ binds at X–H and loses NMe₂ as HNMe₂", "what_changes": "the surface", "here": "amorphous SiO₂ with 4.1 OH per nm²"}, {"series": "on amorphous SiO₂ with 4.1 OH per nm²: M(NMe₂)₄ binds at O–H and loses NMe₂ as HNMe₂", "what_changes": "the central atom M", "here": "Zr"}, {"series": "on amorphous SiO₂ with 4.1 OH per nm²: ZrL₄ binds at O–H and loses L as HL", "what_changes": "the ligand L", "here": "NMe₂"}, {"series": "on amorphous SiO₂ with 4.1 OH per nm²: a precursor of Zr binds at O–H and loses NMe₂ as HNMe₂", "what_changes": "the rest of the precursor", "here": "Zr(NMe₂)₄"}, {"series": "on amorphous SiO₂ with 4.1 OH per nm²: Zr(NMe₂)₄ loses one NMe₂ after another, the first as it arrives from the gas", "what_changes": "the number of ligands already lost", "here": 0}], "method": {"slab": "The slab was cut from a glass that the learned potential PET-MAD-S 1.6 quenched from the melt, and that r²SCAN+rVV10 relaxed to zero stress. Its lower part is held, and the cut bonds there are capped with H or OH. That potential chose which silanols to condense, and annealed the top, and r²SCAN+rVV10 then chose among several forms. This is one patch of 1.5 nm² of one glass, whose sites differ from each other and from other patches'. It has strained small rings, and hollows about 5 Å deep. For this record DFT relaxed all but the 34 held atoms of the slab's 101 (Si₂₉H₁₂O₆₀), in a periodic cell of 12.05 by 12.04 Å at 91° (1.45 nm²) that is 32.5 Å high. Any DFT that went into making the slab beforehand, as for its lattice constants, was done in our DFT code, another plane-wave PAW code.", "dft": "Plane-wave PAW DFT in VASP 6.6.1, with a cutoff of 500 eV, the Γ point alone, Gaussian smearing of 0.01 eV and a dipole correction. Each gas is one molecule in a box, at the same cutoff. The PAW datasets are VASP's C_GW_new, H_GW, N_GW_new, O_GW_new, Si and Zr_sv_GW, whose projectors are applied in real space on slabs. Structures were converged on r²SCAN+rVV10's own forces, to 0.03 eV/Å unless a doubt says otherwise, by our optimiser, in which a learned potential only chooses the next point, or for some of this step's minima by a preconditioned L-BFGS on DFT's forces alone. Each energy is then a single point from a fresh start, with its total moment held at a whole number. Where a closed shell on a slab had orbitals that polarise easily, or a narrow gap, a start with opposed moments was tried too, and a triplet if that won, if the gap was narrow or, in r²SCAN+rVV10, if one atom had filled and empty levels close together. A molecule with a small gap was tried at other total moments. Other methods began from r²SCAN+rVV10's moments, and on a slab kept an open shell's total. The lowest state is given, and that search can miss a lower one. The values in HSE06-D3(BJ), rev-vdW-DF2 and RPBE are such single points on r²SCAN+rVV10's structures, and not those methods' own minima or saddles. RPBE has no dispersion term, so can put a state that dispersion binds, as it does a large adsorbed molecule, far too high. Short launches in RPBE start each run, seed its spins, and print the charges of r²SCAN+rVV10's orbitals, which they then hold still. Their energies and forces, of which VASP can warn, aren't used.", "search": "Paths were searched with the potential PET-MAD (PET-MAD-S 1.6, learned from r²SCAN without spin), with D3(BJ) added. From 24 choices of reacting atoms it relaxed 224 poses with the bonds half made, tried to climb from 33 of them to saddles, and drove the bonds from 20 other starts, and found 15 paths, repeats included. The choices were of these sorts: at an OH bonded to one Si, with that group's own hydrogen; at an OH bonded to one Si, with the proton of a neighbour, an OH bonded to one Si; at an OH bonded to one Si, with that group's own hydrogen, from a start that also touches an OH bonded to one Si. A second learned potential made 186 further searches for saddles and relaxed 200 poses of the adsorbed gas. 2 of the lowest paths were then tried in DFT. The record gives one that runs downhill from the gas if there is one, and otherwise the lowest, preferring those without side reactions. Each saddle has a negative curvature in DFT, and was followed down on both sides. A lower path, or another reaction altogether, may exist. Any barrier between the gas and the path's start wasn't searched for in DFT.", "clusters": "A value “on a cluster” is the slab's in HSE06-D3(BJ), plus the named method's less HSE06-D3(BJ)'s on C8H32N4O2Si2Zr, which is cut from each structure around the reacting atoms, with H on its 6 cut bonds. A gas is its own cluster. Those runs are PySCF's, all-electron and scalar-relativistic (X2C), with density fitting and no counterpoise correction. The functionals are in x2c-TZVPPall with added diffuse functions, and the VV10 and rVV10 terms are evaluated on densities that were converged without them. Whatever the cluster leaves out, such as most of a molecule's binding by dispersion, stays the hybrid's. As a test of the cut, the change from r²SCAN+rVV10 to HSE06-D3(BJ) in the reaction energy differs by 0.15 eV between cluster and slab, or 9% of that value. In six other cases, ωB97M-V's values on a cluster lay a mean 0.07 eV (6%) from its values on the whole slab in our DFT code, mostly binding more, and 0.19 eV (25%) for one adsorption.", "zero_point_terms": "They are harmonic, from the vibrations of 16 atoms at and around the reacting bonds, with all the others held. Each is for r²SCAN+rVV10's own states, and needn't suit a method whose value is between others. None is given for a value whose free molecule isn't wholly among those atoms. DFT's are from central differences of 0.03 Å, which soften the turning of an X–H, so that a free H₂'s or HF's reads up to about 200i cm⁻¹. "}, "known_errors": ["This sort of step missed our check against measurements. Against 4 measured apparent activation energies, of silanes with silica's OH and of water with Al–CH₃, with zero-point terms added, r²SCAN+rVV10 was off by 0.27 eV on average (31% of their mean size), and too low in 2. On the same structures the error was 0.26 eV (30%) in HSE06-D3(BJ), 0.28 eV (33%) in rev-vdW-DF2, 0.48 eV (56%) in RPBE. Of 5 differences over 0.3 eV between those cases, r²SCAN+rVV10 had the right sign in 3, and was off by 0.45 eV (55%) on average. One reference was measured in supercritical CO₂, and one is our slope through two measured rates. No barrier of a metal precursor, or on a nitride, was checked. As a rough test of energies, one molecule's ligand exchanges in r²SCAN+rVV10 released this share of a whole cycle's measured heat, which includes the film's condensation: 72% for Al₂O₃. These checks, and any counts of repeated searches, are from calculations in our DFT code, another code. On our DFT code's structures for 81 cases, VASP's barriers and energies differed from that code's by a mean 0.016 eV in r²SCAN+rVV10 (1.4% of their mean size), by 0.009 eV or less in HSE06-D3(BJ) and RPBE (under 1%), and by 0.031 eV in rev-vdW-DF2 (3%). In the 38 quickest of 64 cases that were repeated whole, r²SCAN+rVV10's values differed by a median 0.013 eV (1%). But three of those searches ended with another path or site, and had values up to fourfold, or 1.5 eV, apart.", "In 97 random steps of this kind, searched with one potential, a second search with twice the tries found a path more than 0.1 eV lower, or one with no barrier, in 16, where barriers averaged 0.9 eV. Three slower ones hadn't ended, and neither search can find a mechanism that wasn't among its routes.", "In our DFT code, a finer k-mesh moved barriers and reaction energies by under 0.01 eV on average (under 1%), and by 0.17 eV at most.", "Energies are electronic ones, extrapolated to no smearing, with no zero-point, thermal or entropy terms and no spin–orbit coupling. They hold for this slab and coverage, and the slab's size wasn't varied for this case."], "doubts": ["Some of these results are doubtful; see the notes after them."], "reacting_bonds": {"site_and_mechanism": "at an OH bonded to one Si, with that group's own hydrogen", "bonds_to_form": ["H97–N104", "Zr102–O96"], "bonds_to_break": ["O96–H97"], "bonds_free_to_break_or_stay": ["Zr102–N104"]}, "outcome": "One saddle was found on the path. The path's largest rise is from the path's start to the products apart.", "values": [{"quantity": "barrier, for a later part of the step", "definition": "The energy of the saddle less that of the path's start.", "eV": {"r²SCAN+rVV10": 0.24, "HSE06-D3(BJ)": 0.26, "rev-vdW-DF2": 0.29, "RPBE": 0.4, "ωB97M-V on a cluster": 0.17}, "agreement": "The slab's 3 methods with dispersion span 0.05 eV, or 21% of r²SCAN+rVV10's value.", "zero_point_term_to_add_eV": {"r²SCAN+rVV10": -0.01}}, {"quantity": "saddle's energy from the gas, for a later part of the step", "definition": "The energy of the saddle less that of the reactants apart. It's negative where the saddle lies below the gas's level.", "eV": {"r²SCAN+rVV10": -2.32, "HSE06-D3(BJ)": -2.3, "rev-vdW-DF2": -2.11, "RPBE": -0.24, "ωB97M-V on a cluster": -2.5}, "agreement": "The slab's 3 methods with dispersion agree on the sign, and span 0.21 eV, or 9% of r²SCAN+rVV10's value. RPBE, without dispersion, has the same sign as r²SCAN+rVV10."}, {"quantity": "reverse barrier, for a part of the step", "definition": "The energy of the saddle less that of the path's end.", "eV": {"r²SCAN+rVV10": 0.17, "HSE06-D3(BJ)": 0.16, "rev-vdW-DF2": 0.17, "RPBE": 0.16, "ωB97M-V on a cluster": 0.21}, "agreement": "The slab's 3 methods with dispersion span 0.01 eV, or 6% of r²SCAN+rVV10's value.", "zero_point_term_to_add_eV": {"r²SCAN+rVV10": -0.01}}, {"quantity": "largest rise", "definition": "Each method's own largest rise from one state to a later one, between the reactants and the products, among the states that it calculated. In r²SCAN+rVV10 it's from the path's start to the products apart.", "eV": {"r²SCAN+rVV10": 0.93, "HSE06-D3(BJ)": 0.88, "rev-vdW-DF2": 0.89, "RPBE": 0.4, "ωB97M-V on a cluster": 0.91}, "agreement": "The slab's 3 methods with dispersion span 0.05 eV, or 5% of r²SCAN+rVV10's value.", "zero_point_term_to_add_eV": {"r²SCAN+rVV10": -0.07}}, {"quantity": "adsorption energy", "definition": "The energy of the adsorbed complex less that of the reactants apart. It's negative where the gas binds, before it reacts. Places near the reacting sites were searched, and DFT also began from the lowest pose of a separate search over the whole face.", "eV": {"r²SCAN+rVV10": -1.42, "HSE06-D3(BJ)": -1.44, "rev-vdW-DF2": -1.32, "RPBE": 0.02, "ωB97M-V on a cluster": null}, "agreement": "The slab's 3 methods with dispersion agree on the sign, and span 0.12 eV, or 8% of r²SCAN+rVV10's value."}, {"quantity": "reaction energy", "definition": "The energy of the products apart less that of the reactants apart. It's negative where the step releases energy. The surface after was relaxed from this path's end, and may not be in its lowest form.", "eV": {"r²SCAN+rVV10": -1.64, "HSE06-D3(BJ)": -1.68, "rev-vdW-DF2": -1.51, "RPBE": -0.3, "ωB97M-V on a cluster": -1.8}, "agreement": "The slab's 3 methods with dispersion agree on the sign, and span 0.17 eV, or 10% of r²SCAN+rVV10's value. RPBE, without dispersion, has the same sign as r²SCAN+rVV10."}, {"quantity": "reaction energy to the lowest product found", "definition": "The same equation's energy, to the lowest product of a separate search over sites and conformers, which a learned potential proposed and DFT relaxed. No path to that product was calculated. This case's series take this value. Its route or site, before it relaxed: at an OH bonded to one Si, with that group's own hydrogen. In it O92 is bonded to Si71 and Zr102; Zr102 is bonded to O92, N122, N104, N131 and C123.", "eV": {"r²SCAN+rVV10": -1.89, "HSE06-D3(BJ)": -2.01, "rev-vdW-DF2": -1.82, "RPBE": -1.11}, "agreement": "The slab's 3 methods with dispersion agree on the sign, and span 0.19 eV, or 10% of r²SCAN+rVV10's value. RPBE, without dispersion, has the same sign as r²SCAN+rVV10."}, {"quantity": "reaction energy before anything leaves", "definition": "The energy of the path's end less that of the reactants apart.", "eV": {"r²SCAN+rVV10": -2.5, "HSE06-D3(BJ)": -2.46, "rev-vdW-DF2": -2.28, "RPBE": -0.4, "ωB97M-V on a cluster": -2.71}, "agreement": "The slab's 3 methods with dispersion agree on the sign, and span 0.22 eV, or 9% of r²SCAN+rVV10's value. RPBE, without dispersion, has the same sign as r²SCAN+rVV10."}, {"quantity": "desorption energy of what leaves", "definition": "The energy of the products apart less that of the path's end. It includes the surface's relaxation afterwards, and no barrier to it was searched for.", "eV": {"r²SCAN+rVV10": 0.86, "HSE06-D3(BJ)": 0.78, "rev-vdW-DF2": 0.77, "RPBE": 0.1, "ωB97M-V on a cluster": 0.91}, "agreement": "The slab's 3 methods with dispersion agree on the sign, and span 0.09 eV, or 10% of r²SCAN+rVV10's value. RPBE, without dispersion, has the same sign as r²SCAN+rVV10.", "zero_point_term_to_add_eV": {"r²SCAN+rVV10": -0.07}}], "notes": ["In the potential, 2 of the 15 paths that were found reached the product with no saddle.", "No rate is given, since the barrier or the vibrations that were calculated don't support one.", "ωB97M-V on a cluster gave no energy for the adsorbed complex. That calculation wasn't run.", "HSE06-D3(BJ)'s exact exchange is on VASP's coarser grid (PRECFOCK = Fast). "], "states": {"about": "All of these are r²SCAN+rVV10's, unless a key names another method. An atom's number is its place in the cell, and a bonded neighbour is any atom within about 1.3 times the sum of the covalent radii, which at a saddle can be a mere contact. Energies count from the surface before the step, with any arriving gas far away. An imaginary wavenumber is from DFT's curvature along a direction that the optimiser's model gave, so its size is roughly a lower limit. Stiff vibrations are the harmonic ones above 1300 cm⁻¹, of the atoms around the reacting bonds alone. A slab's gap and edges are those of the whole thin slab at its k-points, surface states and underside included, so they aren't the material's own. Where a molecule has no bound empty level, its LUMO is a state of its box. The dipole is the whole cell's, and is positive where its positive end is on top. Bader's charges are from VASP's smooth valence density, in basins that critic2 found, and in tests lay up to 0.23 e from those of our DFT code (about 6% of Si's, and 10% of H's). ", "in_order": [{"state": "the surface before the step", "is": "a minimum", "lengths_Å": {"O96–H97": 0.97}, "stiff_vibrations_per_cm": [3603], "bonded_neighbours_Å": {"O96": "H97 0.97, Si72 1.63", "H97": "O96 0.97"}, "bader_charges_e": {"O96": -1.49, "H97": 0.69}, "gap_eV": {"r²SCAN+rVV10": 6.21, "HSE06-D3(BJ)": 7.32}, "band_edges_from_the_vacuum_eV": {"r²SCAN+rVV10": {"highest_filled": -8.14, "lowest_empty": -1.94}, "HSE06-D3(BJ)": {"highest_filled": -9.1, "lowest_empty": -1.78}}, "dipole_e_Å": -0.5}, {"state": "the arriving gas", "is": "a molecule of ZrC₈H₂₄N₄", "lengths_Å": {"Zr102–N104": 2.06}, "bonded_neighbours_Å": {"Zr102": "N122 2.06, N104 2.06, N131 2.06, N113 2.06", "N104": "C105 1.44, C103 1.45, Zr102 2.06"}, "bader_charges_e": {"Zr102": 2.34, "N104": -1.3}, "homo_lumo_gap_eV": {"r²SCAN+rVV10": 4.11, "HSE06-D3(BJ)": 4.74}}, {"state": "the adsorbed complex", "is": "a minimum off the path, the lowest that was found with the gas whole, which may lie at another site", "energy_eV": -1.42, "lengths_Å": {"Zr102–N104": 2.02, "N122–H101": 1.6, "N131–H93": 1.75}, "bonded_neighbours_Å": {"H93": "O92 1.00", "H101": "O100 1.04", "Zr102": "N104 2.02, N113 2.05, N131 2.09, N122 2.13", "N104": "C105 1.45, C103 1.45, Zr102 2.02", "N122": "C121 1.47, C123 1.47, Zr102 2.13", "N131": "C132 1.45, C130 1.46, Zr102 2.09"}, "bader_charges_e": {"H93": 0.67, "H101": 0.64, "Zr102": 2.32, "N104": -1.31, "N122": -1.28, "N131": -1.31, "sum over the atoms from the gas": 0.22}, "gap_eV": {"r²SCAN+rVV10": 4.0, "HSE06-D3(BJ)": 4.83}, "dipole_e_Å": 0.19}, {"state": "the path's start", "is": "a minimum", "energy_eV": -2.56, "lengths_Å": {"H97–N104": 1.02, "Zr102–O96": 3.95, "O96–H97": 2.03, "Zr102–N104": 2.38}, "bonded_neighbours_Å": {"O96": "H99 1.02, Si72 1.61", "H97": "N104 1.02", "Zr102": "N113 2.01, N122 2.05, N131 2.09, N104 2.38, O98 2.23, C114 2.88", "N104": "H97 1.02, C105 1.47, C103 1.47, Zr102 2.38"}, "bader_charges_e": {"O96": -1.52, "H97": 0.47, "Zr102": 2.39, "N104": -1.23, "sum over the atoms from the gas": 0.39}, "gap_eV": {"r²SCAN+rVV10": 3.1, "HSE06-D3(BJ)": 3.9}, "dipole_e_Å": 0.0, "other_bonds_since_the_reactants": "O96–H99 and O98–Zr102 formed, and O98–H99 parted"}, {"state": "the saddle", "is": "a saddle", "energy_eV": -2.32, "lengths_Å": {"H97–N104": 1.02, "Zr102–O96": 2.95, "O96–H97": 2.41, "Zr102–N104": 2.53}, "angles_deg": {"O96–H97–N104": 110, "Zr102–N104–H97": 92, "H97–O96–Zr102": 61, "N104–Zr102–O96": 64}, "bonded_neighbours_Å": {"O96": "H99 0.99, Si72 1.62", "H97": "N104 1.02", "Zr102": "N122 2.04, N113 2.05, N131 2.08, N104 2.53, O98 2.23", "N104": "H97 1.02, C103 1.47, C105 1.47, Zr102 2.53"}, "bader_charges_e": {"O96": -1.55, "H97": 0.46, "Zr102": 2.41, "N104": -1.21}, "gap_eV": {"r²SCAN+rVV10": 3.07, "HSE06-D3(BJ)": 3.83}, "dipole_e_Å": 0.09, "other_bonds_since_the_reactants": "O96–H99 and O98–Zr102 formed, and O98–H99 parted"}, {"state": "the path's end", "is": "a minimum", "energy_eV": -2.5, "lengths_Å": {"H97–N104": 1.02, "Zr102–O96": 2.43, "O96–H97": 2.5, "Zr102–N104": 2.54}, "bonded_neighbours_Å": {"O96": "H99 0.99, Si72 1.62, Zr102 2.43", "H97": "N104 1.02", "Zr102": "N122 2.06, N113 2.07, N131 2.08, N104 2.54, O98 2.24, O96 2.43", "N104": "H97 1.02, C103 1.47, C105 1.47, Zr102 2.54"}, "bader_charges_e": {"O96": -1.53, "H97": 0.45, "Zr102": 2.44, "N104": -1.19}, "gap_eV": {"r²SCAN+rVV10": 2.88, "HSE06-D3(BJ)": 3.64}, "dipole_e_Å": -0.09, "other_bonds_since_the_reactants": "O96–H99 and O98–Zr102 formed, and O98–H99 parted"}, {"state": "the surface after the step", "is": "a minimum", "lengths_Å": {"Zr102–O96": 2.44}, "bonded_neighbours_Å": {"O96": "H99 0.98, Si72 1.63, Zr102 2.44", "Zr102": "N113 2.02, N122 2.04, N131 2.05, O98 2.18, O96 2.44"}, "bader_charges_e": {"O96": -1.51, "Zr102": 2.39}, "gap_eV": {"r²SCAN+rVV10": 3.11, "HSE06-D3(BJ)": 3.93}, "band_edges_from_the_vacuum_eV": {"r²SCAN+rVV10": {"highest_filled": -4.91, "lowest_empty": -1.8}, "HSE06-D3(BJ)": {"highest_filled": -5.53, "lowest_empty": -1.61}}, "dipole_e_Å": -0.38, "other_bonds_since_the_reactants": "O96–H99 and O98–Zr102 formed, and O98–H99 parted"}, {"state": "the leaving gas", "is": "a molecule of C₂H₇N", "lengths_Å": {"H97–N104": 1.01}, "bonded_neighbours_Å": {"H97": "N104 1.01", "N104": "H97 1.01, C105 1.45, C103 1.45"}, "bader_charges_e": {"H97": 0.39, "N104": -1.14}, "homo_lumo_gap_eV": {"r²SCAN+rVV10": 5.13, "HSE06-D3(BJ)": 5.61}}]}, "structures": {"about": "Positions in Å of the reacting groups and the atoms that hold them, with the vacuum along +z. The slab is periodic in its plane, so two bonded atoms may be printed a cell apart. The minima and saddles are r²SCAN+rVV10's.", "the path's start": "Si72 8.31 6.35 14.70; O96 8.57 5.02 15.57; H97 7.42 5.31 17.21; O98 7.35 2.91 16.12; H99 8.03 4.16 15.69; Zr102 5.45 3.26 17.23; C103 7.76 4.46 19.01; N104 6.84 5.03 18.00; C105 6.16 6.24 18.51; H106 8.47 5.21 19.36; H107 7.18 4.10 19.86; H108 8.31 3.63 18.56; H109 5.54 5.97 19.37; H110 5.51 6.64 17.73; H111 6.89 7.00 18.80; C112 3.52 2.57 14.80; N113 4.40 3.44 15.52; C114 4.62 4.72 14.90; H115 3.90 2.38 13.78; H116 3.43 1.60 15.30; H117 2.51 3.00 14.69; H118 5.32 5.34 15.50; H119 3.70 5.31 14.80; H120 5.08 4.62 13.90; C121 6.75 0.58 18.23; N122 5.56 1.38 18.06; C123 4.37 0.64 18.43; H124 7.64 1.13 17.93; H125 6.71 -0.34 17.62; H126 6.88 0.26 19.28; H127 3.48 1.26 18.32; H128 4.25 -0.26 17.80; H129 4.42 0.29 19.48; C130 3.99 3.73 19.94; N131 3.94 3.94 18.51; C132 2.77 4.72 18.15; H133 4.85 3.11 20.22; H134 4.04 4.67 20.51; H135 3.09 3.20 20.30; H136 2.70 4.83 17.07; H137 1.85 4.23 18.50; H138 2.79 5.73 18.61", "the saddle": "Si72 8.21 6.52 14.73; O96 8.19 5.24 15.72; H97 8.50 3.93 17.72; O98 7.50 2.84 16.12; H99 8.04 4.27 15.53; Zr102 5.84 4.03 17.03; C103 7.96 3.33 19.57; N104 7.90 4.29 18.46; C105 8.42 5.61 18.86; H106 8.96 3.29 20.03; H107 7.23 3.61 20.34; H108 7.70 2.33 19.21; H109 7.86 5.96 19.73; H110 8.29 6.32 18.05; H111 9.48 5.55 19.14; C112 3.77 2.95 14.94; N113 4.76 3.96 15.28; C114 4.88 4.93 14.22; H115 4.04 2.44 14.00; H116 3.70 2.19 15.72; H117 2.78 3.40 14.80; H118 5.59 5.72 14.48; H119 3.92 5.43 14.03; H120 5.20 4.48 13.27; C121 5.30 1.20 18.17; N122 4.92 2.60 18.16; C123 3.72 2.83 18.94; H124 6.22 1.04 17.61; H125 4.52 0.57 17.71; H126 5.45 0.84 19.20; H127 3.44 3.88 18.92; H128 2.87 2.24 18.54; H129 3.86 2.51 19.99; C130 5.16 6.10 19.22; N131 5.03 5.77 17.82; C132 4.30 6.82 17.13; H133 5.66 5.29 19.77; H134 5.73 7.03 19.39; H135 4.17 6.24 19.69; H136 4.15 6.58 16.08; H137 3.30 6.97 17.58; H138 4.82 7.79 17.18", "the path's end": "Si72 8.16 6.53 14.74; O96 7.81 5.25 15.68; H97 8.80 4.01 17.60; O98 7.61 2.80 16.15; H99 8.10 4.32 15.48; Zr102 6.09 4.19 17.04; C103 8.37 3.51 19.50; N104 8.25 4.42 18.35; C105 8.82 5.74 18.65; H106 9.39 3.48 19.90; H107 7.70 3.85 20.30; H108 8.06 2.51 19.21; H109 8.33 6.15 19.54; H110 8.65 6.42 17.82; H111 9.90 5.68 18.85; C112 3.82 3.03 15.20; N113 4.83 4.05 15.40; C114 4.83 4.95 14.27; H115 3.99 2.47 14.27; H116 3.83 2.31 16.03; H117 2.81 3.47 15.13; H118 5.54 5.77 14.41; H119 3.84 5.41 14.13; H120 5.08 4.44 13.32; C121 5.65 1.36 18.32; N122 5.30 2.76 18.29; C123 4.24 3.03 19.25; H124 6.49 1.15 17.65; H125 4.81 0.72 18.01; H126 5.94 1.04 19.34; H127 3.95 4.08 19.23; H128 3.34 2.43 19.02; H129 4.54 2.76 20.28; C130 5.60 6.32 19.25; N131 5.33 5.93 17.88; C132 4.52 6.94 17.22; H133 6.15 5.54 19.78; H134 6.18 7.26 19.32; H135 4.66 6.49 19.80; H136 4.28 6.65 16.20; H137 3.57 7.10 17.76; H138 5.04 7.92 17.18"}, "notes_on_the_results": {"doubts": ["At the path's start O96–H97 parted already. No saddle was located for that, and one may lie higher.", "By the path's start, O98–H99 parted too. The equation doesn't show that, and the energies include it.", "Another proposed path, which might be lower, came to nothing in DFT. The path has a hump, at which no saddle was found.", "The barrier counts from the path's start, in which a bond has already changed, and which lies 1.14 eV below the whole adsorbed gas."]}, "run_times": ["search for the step's paths with the learned potential PET-MAD and D3(BJ) (138 atoms): 9,293 s on 16 vCPUs (AMD EPYC).", "first guesses at the step's saddles with the learned potential PET-MAD and D3(BJ) (138 atoms): 770 s on 16 vCPUs (AMD EPYC).", "searches for saddles and their ends with a learned potential, and not DFT, 3 runs (138 atoms): 49 to 343 s each on one shared H100.", "relaxations with a learned potential, and not DFT, 2 runs (128 to 138 atoms): 43 to 103 s each on one shared H100.", "checks of the proposed structures with the learned potential PET-MAD and D3(BJ), 2 runs (138 atoms): 98 to 544 s each on 8 vCPUs (AMD EPYC).", "search for the lowest product with the learned potential PET-MAD and D3(BJ) (138 atoms): 1,075 s on 16 vCPUs (AMD EPYC).", "single points of a molecule or a capped cluster in HSE06-D3(BJ), ωB97M-V, r²SCAN+rVV10, in a triple-zeta basis, in PySCF, 2 runs (10 to 12 atoms): 35 to 48 s each on 8 vCPUs (AMD EPYC).", "single points of a molecule or a capped cluster in HSE06-D3(BJ), ωB97M-V, r²SCAN+rVV10, in a triple-zeta basis, in PySCF, 2 runs (37 to 39 atoms): 373 to 408 s each on 16 vCPUs (AMD EPYC).", "single points of a molecule or a capped cluster in HSE06-D3(BJ), ωB97M-V, r²SCAN+rVV10, in a triple-zeta basis, in PySCF, in which at least one calculation stopped for want of memory, 3 runs (49 atoms): 252 to 464 s each on 16 vCPUs (AMD EPYC, Intel Xeon).", "single points of a molecule or a capped cluster in HSE06-D3(BJ), ωB97M-V, r²SCAN+rVV10, in a triple-zeta basis, in PySCF, 3 runs (49 atoms): 420 to 471 s each on 32 vCPUs (AMD EPYC)."]}